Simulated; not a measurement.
{"film": "TiSi", "face": "TiSi(210)", "precursor": "TiCpCl3", "co_reactants": ["SiHCl3", "H2"], "abbreviations": {"CpH": "cyclopentadiene, C5H6", "Cp": "cyclopentadienyl, C5H5"}, "about": "A calculated cycle of thermal atomic layer deposition (ALD), in growth on one face of the film itself, so it says nothing of nucleation on another material. Its values are calculated, and use a measurement only where they say so. The precursor and the process may never have been tried, and volatility wasn't calculated. * marks an adsorbed species, (g) a gas and (s) a solid. Formulas show which atoms are joined, and no multiple bonds.", "caveat": "In rev-vdW-DF2's tests of this slab with Cl, CO and an adatom, a finer k-mesh than the energies' moved an energy of adsorption by up to 0.005 eV (0.3%), a wider cell (where the site was the same) by 0.006 eV (0.4%), and more held layers by 0.03 eV (1.6%), where the percentages are of those energies' mean size.", "series": ["Thermal ALD on TiSi(210) with SiHCl3 and then H2, in which the metal's precursor changes", "Thermal ALD on TiSi(210) from TiCpCl3, in which the co-reactant changes", "Thermal ALD from TiCpCl3 and SiHCl3 and then H2, in which the film or its face changes"], "conditions": "TiCpCl3 at 10 Pa for 2 s, then SiHCl3 at 100 Pa for 10 s, then H2 at 100 Pa for 10 s, each followed by 5 s in vacuum.", "method": {"slab": "The slab was cut from the crystal at rev-vdW-DF2's lattice (a = 6.520, b = 3.632, c = 4.994 Å), and is 8.2 Å thick, with its lowest 56% of atoms held and Si outermost. In rev-vdW-DF2 it had the lowest surface energy of 38 endings of 9 low-index faces that aren't polar, each in its smallest cell, at chemical potentials midway between those of the film's equilibria with its two neighbouring solids.", "dft": "Plane-wave PAW DFT in our DFT code. Each adsorbed fragment and each step was calculated alone on a slab about 11 to 14 Å wide. Learned potentials proposed poses and paths, and rev-vdW-DF2 gave the structures and the adsorbates' harmonic vibrations. r²SCAN+rVV10, optB88-vdW and RPBE are single points on those. optB88-vdW is close kin to rev-vdW-DF2, so their agreement shows little. RPBE has no dispersion, and can leave a molecule unbound on those structures, which acts as a false barrier to its landing, so its kinetics means little for bulky precursors.", "network": "The steps were listed by rule: the loss of each ligand, the scissions of small fragments, chosen transfers of H and of ligands, and the ways to volatile products. A step outside that list may be faster. A metal complex or silane that any of our cycles doses is taken only in the pose in which it lands, even where a step makes it on the face. Some have a form that is lower by 0.2 to about 2 eV, so such a step can be far too slow. A larger ligand breaks down only by the one or two routes that a rough search with the learned potential PET-MAD found easiest, and takes H in one order. That choice matters: for one Ru precursor, adding other cycles' carbon fragments cut the growth 7 to 600 times, and the precursor's own deposition thousands of times.", "rates": "Harmonic transition-state theory, on the adsorbates' own modes less a saddle's lowest, with those under 50 cm⁻¹ raised to that, and ideal gases with their full entropy. There's no tunnelling, and equivalent paths count once. Diffusion and a molecule's landing in its adsorbed state are assumed to have no barrier. An atom joins or leaves a solid, with no barrier, as a bare adatom. On a flat face a lone one usually lies well above the solid, so the last ligand may leave more easily at a real step or island. A metal atom can also do so with one of the face's O, as at a kink, and in a further run with one halogen. Either can give etching, which may or may not be real. Where DFT's layers of a compound film's own elements, or of Al or Zn, gather into islands, atoms also pass straight between those and the solids, which can speed etching as well as growth, though a step's values are a lone adatom's. Other atoms first have to leave theirs.", "simulation": "Our own mean-field rate equations, with 15 sites a nm² and nothing fitted to measurements, ran from the clean face for up to 100 cycles. Residues can go on building up for thousands, so even a growth that isn't marked as still changing may later fall, or stop. By-products never return, one with a metal, Si or B but no C or H leaves no faster than its vapour pressure in that functional allows (where it isn't also a reactant, and the calculated solids and 100 Pa of O2 can make it up; RPBE's is often many powers of ten above the others', and can give false etching), and the face keeps its structure. In a cycle, residues stay on top and block the face, and a solid that their chemical potentials favour is only noted. The precursor was also run by itself, on the steps that all its cycles on this face share, and once more with its metal's carbides, nitrides, oxides and phosphides free to grow and one atomic layer of the film within reach. Any carbon of its own can also become graphite, with no barrier, in a third such run, and in no other. In those three its own O, and its N except on a nitride, are crowded as its other fragments are. No other solid has a surface of its own, so the model can miss the growth of an oxide that ends a real window. The cycles ended sooner only where they repeated exactly, or were very slow to integrate. Any others are marked as still changing if their deposit varied by over 5% plus 0.005 atoms a nm² in the last 30, unless they swing. A swing's mean can depend on the time steps. The metal and each calculated compound of the film's two elements can grow, with no barrier to nucleation or to mixing, though a bare metal atom reaches a compound only through its pure solid, and one atomic layer of the earlier film can react in each cycle, or in the whole of a reactant's run by itself. Many windows rest on that depth. Si or B that nothing takes up stays adsorbed, so its dose limits itself by assumption. Bare foreign adatoms that are under 1e-20 a site name no solid, unless the face also holds islands of them, or bare carbon chains.", "crowding": "A fragment's binding weakens as in DFT's layers of it, or of one with the same two or more atoms other than H, and steeply beyond the densest, which a small cell can make too sharp for a large ligand. Any other, and NH3, is raised by the layer's spreading pressure times its van der Waals footprint, and if it's volatile by at most its binding. Any attraction in DFT's layers is left out, unless single atoms gather into islands. A gas with a calculated vapour pressure counts as volatile above 1e-4 Pa, a sharp switch that can itself start or stop the growth. Only this cycle's own layers lend their curves, so another cycle on this face may crowd the same fragment differently. A molecule that may lie on top of the layer takes almost no room, so one that evaporates slowly can pile up past a layer. A metal complex's saddle is raised as its reactants are, and any other by the mean of its two sides. There are no hydrogen bonds between unlike species, so NH3 and H2O are hindered too much. In 5678 of our rev-vdW-DF2 calculations of a fragment or a saddle in a layer of another, made after this rule was chosen, the mean rise was 0.52 eV, and 0.80 eV by this rule, whose mean error was 0.50 eV (77% of the rises' mean size). 40% of those layers were of O, CO, Cl or F, and 75% on pure metals. A full layer can jam, since a step's products need their whole size in it, which can give a false lack of growth. Growth can be very sensitive to those sizes: making one residue 7% smaller cut one cycle's a hundredfold, and giving fragments that differ only in H their own sizes, in place of one, moved some onsets by over 200 K, in several functionals alike. The model also assumes that H crowds only H, that bare metal atoms crowd only each other, that a co-reactant's own O, N, halogen, Si, B, Al or Zn species crowd only each other (but for O beside a halide or oxide precursor), and that all the rest crowd each other. In DFT's layers those groups do crowd each other. The assumption stands in for a real layer's defects and for reactions on top of it, so the groups' amounts can add up to more than a real face holds. One further run has a single group. Where a layer was calculated in two cells, and its lone fragment binds more strongly in the wider one than in the narrower, that gain is left out, as is any smaller repulsion."}, "checks_against_measurements": ["This model missed our pass mark against published processes (70% of each outcome right, and temperatures within 50 K, better than guessing their median and 75% in order). So did an earlier version, whose cases guided its changes. It ran at its own doses, on flat faces, and is fitted to no case, but wasn't built blind to any. Growth counted, self-limited or not, at any temperature that the paper tried, unless one foreign solid stayed favoured. The figures are rev-vdW-DF2's. Its new cases are too few for a pass. Of 6 processes that grew the metal, it grew it in 3, but all of those are just old cases with one more dose. In 6 that grew an oxide or a nitride, it grew no metal, but nothing else either. For 7 precursors, its temperatures of decomposition were a mean 219 K from the published ones (42% of the absolute temperature; +162 K with its sign), or 120 K (23%; +40 K) if their carbon can become graphite, against 85 K for guessing their median. Many of the published ones are only upper bounds, and one is disputed. On the old cases, which are no test of the changes, it grew the metal in 19 of the 24 that did (RPBE in 4, and rev-vdW-DF2 in 2 if every adsorbate crowds every other), and wrongly in 3 of the 11 that didn't. It was off by 78 K (16%; +58 K) in 18 lowest reported temperatures of growth, against 47 K for guessing, and by 267 K (50%; +255 K) in 8 of decomposition, or 126 K (24%; +37 K) with graphite, against 86 K. Temperatures outside 50 to 650 °C count as those ends, and without graphite 9 of the 15 precursors didn't decompose below 650 °C. Most of the processes that grew the metal burn the ligands of Ru, Rh or Ir, and none confirms the model's growth from a chloride, or of a silicide or an aluminide.", "The model also missed our pass mark on published processes for Co, Cu, Ni, Pt, W and four nitrides, with no silicide or aluminide among them. They were listed beforehand, but the model was then changed after runs on closely related cycles, and a few weren't calculated. In rev-vdW-DF2 it grew the metal in 13 of 15 that did (7 if every adsorbate crowds every other, and 4 in RPBE), though two of those were only a Cu precursor's own decomposition. The count stayed at 13 until more of nitrogen's steps were added, which made it 14, but that came after these results had been seen, so the gain is no test. It grew the metal in just 2 of 12 more that had been set aside as poorer tests. It grew a conducting nitride in 2 of 10 that did, and only from 450 °C. Of 28 that gave an oxide, another nitride or nothing, it wrongly grew the conductor in 11 (4 with that crowding), and nothing in 14. With O₂ or O₃ as the only co-reactant, all 12 processes of Co, Cu, Ni and W really gave oxides, but it gave the metal in 7. It was off by a mean 122 K (23% of the absolute temperature; +89 K with its sign) in 11 lowest reported temperatures of growth, most of all on the nitrides, against 79 K for guessing their median. In 11 temperatures of decomposition, many only bounds and none on Cu or Ni, it was off by 264 K (51%; +264 K), or 135 K (26%; +84 K) with graphite, against 66 K. Those figures count as 650 °C the 2 that didn't grow below that, and the 7 that didn't decompose (1 with graphite).", "Against the tabulated enthalpies of 26 whole reactions of 12 precursors (halides, carbonyls and RuO₄), for each molecule of precursor, the mean absolute error was 1.57 eV (47% of the mean size) in rev-vdW-DF2, 1.59 (47%) in r²SCAN+rVV10, 1.94 (57%) in optB88-vdW and 1.76 (52%) in RPBE. Every one was too far uphill in every method, so the methods' spread doesn't show this error. VASP repeated three of them in all but RPBE, and was a further 0.05 to 0.36 eV uphill (2% to 13% of the error). In rev-vdW-DF2, 93 differences between them of over 0.3 eV (5.1 on average) were 15% off, and 95% had the right sign. So rev-vdW-DF2 missed our pass mark (0.5 eV and 15%). For 3 that burn two precursors' ligands, the mean absolute error was 5.53 eV (8.9% of the mean size) in rev-vdW-DF2, 4.46 (7.1%) in r²SCAN+rVV10, 5.67 (9.1%) in optB88-vdW and 4.88 (7.8%) in RPBE. So rev-vdW-DF2 missed our pass mark (the same).", "Against 15 barriers of small molecules on Ru, Rh, Ir and NiAl, derived from measurements (three are those of functionals that match molecular beams, one of them RPBE), the mean absolute error was 0.41 eV (46% of the mean size) in rev-vdW-DF2, 0.50 (55%) in r²SCAN+rVV10, 0.35 (39%) in optB88-vdW and 0.16 (18%) in RPBE. On average rev-vdW-DF2 put the 7 from the gas 0.56 eV (77%) too low, the 5 splittings on the surface 0.29 eV (31%) too low and the 3 recombinations 0.28 eV (22%) too high. In rev-vdW-DF2, 29 differences between them of over 0.2 eV (0.87 on average) were 58% off, and 86% had the right sign. So rev-vdW-DF2 missed our pass mark (0.2 eV and 25%, with differences under 50% off and 85% right in sign). RPBE met it. Trends between faces are barely tested. No measured case had a halogen, a precursor or a large ligand, or was on Mo or a silicide.", "Against 9 binding energies of H, O and small molecules on Ru, Rh and Ir, derived from measurements, the mean absolute error was 0.33 eV (29% of the mean size) in rev-vdW-DF2, 0.49 (43%) in r²SCAN+rVV10, 0.33 (29%) in optB88-vdW and 0.29 (25%) in RPBE. In rev-vdW-DF2, all of them were too strong. RPBE's error is mostly that of NH₃ and two alkanes, which it binds too weakly or not at all. In rev-vdW-DF2, 7 differences between them of over 0.2 eV (0.61 on average) were 25% off, and 100% had the right sign. So rev-vdW-DF2 missed our pass mark (0.2 eV and 25%, with differences under 50% off and 85% right in sign). Trends between faces are barely tested. No measured case had a halogen, a precursor or a large ligand, or was on Mo or a compound."], "this_network": {"fragments": 77, "steps": {"with a saddle": 103, "with no saddle on their lowest proposed path": 2, "with an estimated top": 4, "dropped, since a fragment of theirs falls apart by itself": 1}, "layers": 14}, "how_steps_are_given": "Each functional's list is the reaction energy and the barrier (electronic, in eV), and log10 of the rate constant per second at 200, 300 and 400 °C. All are for the bare face, and count from reactants that lie apart, so crowding changes them. A rate is the constant times each reactant's coverage, and a landing's is for one site at its dose's pressure. The bonds and the prefactor are rev-vdW-DF2's, and the prefactor goes with the electronic barrier at 300 °C. The lists of fastest steps rank only scissions, chosen transfers and desorption, and not additions or most other reverse steps, which may be faster.", "cycle": {"simulation": "rev-vdW-DF2's at 400 °C", "outcome": "no growth of TiSi, with solid TiC favoured; a dose converts or removes nearly all of the main solid within reach, so the amounts may depend on that assumed depth", "route": "A closed route for one unit of film, which doesn't run at any useful rate. It's pieced together from the commonest steps in any of that simulation's cycles, with a preference for taking up a co-reactant and for ordinary by-products.", "net": {"reaction": "TiCpCl3(g) + 2 SiHCl3(g) + 2 H2(g) → TiSi(s) + SiCl4(g) + CpH(g) + 5 HCl(g)", "electronic energy, and free energy at 200, 300 and 400 °C with each gas at 1 bar, in eV": {"rev-vdW-DF2": [4.78, 3.52, 3.26, 3.0], "r²SCAN+rVV10": [5.11, 3.85, 3.59, 3.33], "optB88-vdW": [5.22, 3.96, 3.7, 3.44], "RPBE": [4.45, 3.19, 2.92, 2.67]}, "agreement": "The functionals agree on the sign at 300 °C, where they differ by up to 0.78 eV, or 23% of its mean size.", "by_other_methods": {"about": "Enthalpy at 298 K, partly from measurement. The gases and the solid's free atoms are in each method, in Gaussians, with rev-vdW-DF2's vibrations. The atoms condense by their elements' measured enthalpies of sublimation (CRC Handbook, 2000), and a compound forms from its elements in rev-vdW-DF2. It has no spin–orbit coupling, whose lowering of a heavy atom would put deposition further downhill. No rate or simulation uses it. Against the tabulated enthalpies of 12 reductions of gaseous halides and oxides by H₂, the mean absolute error was 0.46 eV (20% of the mean size) in ωB97M-V, 0.55 (23%) in ωB97M(2) and 0.35 (15%) in CCSD(T). So ωB97M-V missed our pass mark (0.5 eV and 15%). On the 26 reactions by which the slabs' methods were checked, the mean absolute error was 0.72 eV (21% of the mean size) in ωB97M-V, 0.85 (25%) in ωB97M(2) and 0.32 (9.4%) in CCSD(T). On the 3 that burn ligands, the mean absolute error was 1.68 eV (2.7% of the mean size) in ωB97M-V, 1.68 (2.7%) in ωB97M(2) and 0.32 (2.1%) in CCSD(T) (on the 1 that gave a value). No scored case had Rh or Ir.", "enthalpy_at_25_°C_eV": {"CCSD(T)": 4.4, "ωB97M-V": 3.9, "ωB97M(2)": 4.39}}}, "doses": [{"dose": "TiCpCl3", "sum": "4 TiSi(s) + TiCpCl3(g) → Ti5Si4(s) + 2/3 CHCHCHC* + 3 HCl(g) + 7/6 C2*", "steps": [{"step": "TiCpCl3(g) → TiCpCl3*", "rev-vdW-DF2": [-2.08, 0.0, 3.7, 3.7, 3.7], "r²SCAN+rVV10": [-2.08, 0.0, 3.7, 3.7, 3.7], "optB88-vdW": [-2.16, 0.0, 3.7, 3.7, 3.7], "RPBE": [-0.28, 0.0, 0.7, 0.4, 0.2]}, {"step": "TiCpCl3* → TiCpCl2* + Cl*", "rev-vdW-DF2": [-0.51, 0.13, 11.4, 11.6, 11.8], "r²SCAN+rVV10": [-0.51, 0.12, 11.5, 11.7, 11.8], "optB88-vdW": [-0.45, 0.12, 11.5, 11.7, 11.9], "RPBE": [-0.53, 0.03, 12.5, 12.5, 12.5], "bonds_at_the_saddle": "Ti–Cl 3.17 Å", "log10_prefactor": 12.7}, {"step": "TiCpCl2* → TiCpCl* + Cl*", "rev-vdW-DF2": [0.29, 0.46, 8.0, 8.9, 9.5], "r²SCAN+rVV10": [0.32, 0.43, 8.4, 9.2, 9.8], "optB88-vdW": [0.28, 0.46, 8.1, 8.9, 9.5], "RPBE": [0.08, 0.37, 9.1, 9.7, 10.2], "bonds_at_the_saddle": "Ti–Cl 3.73 Å", "log10_prefactor": 13.0}, {"step": "TiCpCl* → Ti(Cp)* + Cl*", "rev-vdW-DF2": [0.98, 1.02, 3.0, 4.9, 6.2], "r²SCAN+rVV10": [0.9, 0.9, 4.2, 6.0, 7.1], "optB88-vdW": [0.95, 0.95, 3.8, 5.6, 6.8], "RPBE": [0.79, 0.79, 5.5, 7.0, 8.1], "bonds_at_the_saddle": "Ti–Cl 3.59 Å", "log10_prefactor": 13.8}, {"step": "Ti(Cp)* → Ti(cyclo[CCHCHCHCH])* + H*", "rev-vdW-DF2": [0.2, 1.0, 3.3, 4.9, 6.0], "r²SCAN+rVV10": [0.4, 1.09, 2.4, 4.1, 5.4], "optB88-vdW": [0.31, 1.05, 2.7, 4.4, 5.6], "RPBE": [0.62, 1.11, 2.1, 3.9, 5.2], "bonds_at_the_saddle": "C–H 1.68 Å", "log10_prefactor": 13.7}, {"step": "Ti(cyclo[CCHCHCHCH])* → Ti* + cyclo[CCHCHCHCH]*", "rev-vdW-DF2": [1.26, 1.66, -5.1, -2.0, 0.2], "r²SCAN+rVV10": [1.23, 1.6, -4.5, -1.5, 0.6], "optB88-vdW": [1.22, 1.61, -4.6, -1.6, 0.5], "RPBE": [1.35, 1.77, -6.2, -2.9, -0.6], "bonds_at_the_saddle": "Ti–C 2.85 Å", "log10_prefactor": 12.6}, {"step": "cyclo[CCHCHCHCH]* → CHCHCHCHC*", "rev-vdW-DF2": [0.34, 1.72, -4.0, -0.9, 1.2], "r²SCAN+rVV10": [0.31, 1.78, -4.6, -1.4, 0.8], "optB88-vdW": [0.35, 1.73, -4.1, -1.0, 1.2], "RPBE": [0.53, 1.82, -5.0, -1.8, 0.5], "bonds_at_the_saddle": "C–C 2.02 Å", "log10_prefactor": 14.2}, {"step": "CHCHCHCHC* → CHCHCHC* + CH*", "rev-vdW-DF2": [0.0, 1.21, 1.0, 3.2, 4.7], "r²SCAN+rVV10": [-0.05, 1.23, 0.8, 3.0, 4.5], "optB88-vdW": [0.01, 1.23, 0.8, 2.9, 4.5], "RPBE": [0.06, 1.28, 0.2, 2.5, 4.1], "bonds_at_the_saddle": "C–C 2.21 Å", "log10_prefactor": 13.8}, {"step": "CHCHCHC* → CHCHC* + CH*", "times": "1/3", "rev-vdW-DF2": [0.58, 1.67, -3.8, -0.8, 1.3], "r²SCAN+rVV10": [0.54, 1.78, -5.0, -1.8, 0.5], "optB88-vdW": [0.54, 1.62, -3.3, -0.4, 1.7], "RPBE": [0.61, 1.73, -4.4, -1.3, 0.9], "bonds_at_the_saddle": "C–C 2.14 Å", "log10_prefactor": 13.9}, {"step": "CHCHC* → CHC* + CH*", "times": "1/3", "rev-vdW-DF2": [0.64, 1.4, -0.9, 1.6, 3.3], "r²SCAN+rVV10": [0.58, 1.43, -1.3, 1.3, 3.1], "optB88-vdW": [0.61, 1.38, -0.8, 1.7, 3.4], "RPBE": [0.66, 1.38, -0.8, 1.7, 3.4], "bonds_at_the_saddle": "C–C 2.10 Å", "log10_prefactor": 13.9}, {"step": "Ti* → Ti(s)", "reaction_energy_eV": {"rev-vdW-DF2": -1.12, "r²SCAN+rVV10": -0.99, "optB88-vdW": -1.12, "RPBE": -1.08}}, {"step": "CHC* → C2* + H*", "times": "2", "rev-vdW-DF2": [0.46, 1.13, 2.4, 4.3, 5.6], "r²SCAN+rVV10": [0.48, 1.2, 1.7, 3.7, 5.1], "optB88-vdW": [0.48, 1.19, 1.8, 3.8, 5.2], "RPBE": [0.57, 1.21, 1.5, 3.5, 5.0], "bonds_at_the_saddle": "C–H 1.52 Å", "log10_prefactor": 14.2}, {"step": "C2* → 2 C*", "times": "5/6", "note": "Its top isn't a converged saddle, but is held where a learned potential's was.", "rev-vdW-DF2": [0.84, 1.54, -2.5, 0.3, 2.2], "r²SCAN+rVV10": [1.05, 1.76, -4.9, -1.7, 0.6], "optB88-vdW": [0.7, 1.42, -1.2, 1.3, 3.1], "RPBE": [1.04, 1.62, -3.4, -0.4, 1.6], "log10_prefactor": 13.8}, {"step": "CH* + C* → CHC*", "times": "5/3", "rev-vdW-DF2": [-0.58, 0.5, 8.0, 8.8, 9.5], "r²SCAN+rVV10": [-0.63, 0.67, 6.1, 7.3, 8.2], "optB88-vdW": [-0.47, 0.52, 7.8, 8.7, 9.3], "RPBE": [-0.68, 0.53, 7.6, 8.5, 9.2], "bonds_at_the_saddle": "C–C 2.27 Å", "log10_prefactor": 13.2}, {"step": "Cl* + H* → HCl*", "times": "3", "rev-vdW-DF2": [1.24, 1.25, 0.2, 2.6, 4.3], "r²SCAN+rVV10": [1.26, 1.26, 0.0, 2.5, 4.2], "optB88-vdW": [1.28, 1.29, -0.3, 2.2, 4.0], "RPBE": [1.12, 1.13, 1.5, 3.7, 5.2], "bonds_at_the_saddle": "Cl–H 1.31 Å", "log10_prefactor": 13.6}, {"step": "HCl* → HCl(g)", "times": "3", "rev-vdW-DF2": [0.47, 0.47, 9.9, 10.6, 11.1], "r²SCAN+rVV10": [0.51, 0.51, 9.5, 10.3, 10.8], "optB88-vdW": [0.49, 0.49, 9.7, 10.5, 11.0], "RPBE": [0.07, 0.07, 13.0, 13.1, 13.1], "log10_prefactor": 14.8}, {"step": "5 TiSi(s) → Ti5Si4(s) + Si*", "times": "4/5", "reaction_energy_eV": {"rev-vdW-DF2": 0.77, "r²SCAN+rVV10": 0.93, "optB88-vdW": 0.72, "RPBE": 0.78}}, {"step": "5/4 Ti(s) + Si* → 1/4 Ti5Si4(s)", "times": "4/5", "reaction_energy_eV": {"rev-vdW-DF2": -2.01, "r²SCAN+rVV10": -2.22, "optB88-vdW": -1.98, "RPBE": -2.0}}]}, {"dose": "SiHCl3", "sum": "Ti5Si4(s) + 2 SiHCl3(g) → 5 TiSi(s) + SiCl4(g) + 2 HCl(g)", "steps": [{"step": "SiHCl3(g) → SiHCl3*", "times": "2", "rev-vdW-DF2": [-1.45, 0.0, 4.8, 4.8, 4.8], "r²SCAN+rVV10": [-1.39, 0.0, 4.8, 4.8, 4.8], "optB88-vdW": [-1.4, 0.0, 4.8, 4.8, 4.8], "RPBE": [-0.21, 0.0, 2.9, 2.7, 2.5]}, {"step": "SiHCl3* → SiCl3* + H*", "times": "2", "rev-vdW-DF2": [-0.38, 0.02, 12.9, 12.9, 12.9], "r²SCAN+rVV10": [-0.33, 0.03, 12.9, 12.9, 12.9], "optB88-vdW": [-0.41, 0.02, 12.9, 12.9, 12.9], "RPBE": [-0.35, 0.03, 12.8, 12.8, 12.8], "bonds_at_the_saddle": "Si–H 1.83 Å", "log10_prefactor": 13.1}, {"step": "SiCl3* → SiCl2* + Cl*", "rev-vdW-DF2": [-0.13, 0.12, 11.6, 11.8, 12.0], "r²SCAN+rVV10": [-0.04, 0.17, 11.1, 11.4, 11.6], "optB88-vdW": [-0.14, 0.1, 11.8, 12.0, 12.1], "RPBE": [-0.04, 0.12, 11.6, 11.8, 12.0], "bonds_at_the_saddle": "Si–Cl 2.85 Å", "log10_prefactor": 12.9}, {"step": "SiCl2* → SiCl* + Cl*", "rev-vdW-DF2": [0.0, 0.14, 11.4, 11.7, 11.8], "r²SCAN+rVV10": [0.02, 0.24, 10.4, 10.8, 11.1], "optB88-vdW": [-0.06, 0.11, 11.8, 12.0, 12.1], "RPBE": [-0.08, 0.17, 11.1, 11.4, 11.6], "bonds_at_the_saddle": "Cl–Si 2.88 Å", "log10_prefactor": 12.9}, {"step": "SiCl* → Cl* + Si*", "rev-vdW-DF2": [-0.25, 0.12, 11.6, 11.8, 12.0], "r²SCAN+rVV10": [-0.33, 0.16, 11.2, 11.5, 11.7], "optB88-vdW": [-0.25, 0.14, 11.4, 11.7, 11.8], "RPBE": [-0.32, 0.16, 11.2, 11.5, 11.7], "bonds_at_the_saddle": "Si–Cl 2.63 Å", "log10_prefactor": 12.9}, {"step": "SiCl3* + Cl* → SiCl4*", "rev-vdW-DF2": [1.75, 2.09, -10.0, -6.1, -3.4], "r²SCAN+rVV10": [1.56, 1.98, -8.8, -5.1, -2.5], "optB88-vdW": [1.73, 2.08, -9.9, -6.0, -3.3], "RPBE": [1.22, 1.74, -6.2, -3.0, -0.7], "bonds_at_the_saddle": "Cl–Si 2.11 Å", "log10_prefactor": 12.3}, {"step": "SiCl4* → SiCl4(g)", "rev-vdW-DF2": [0.57, 0.57, 10.4, 11.2, 11.8], "r²SCAN+rVV10": [0.58, 0.58, 10.2, 11.1, 11.7], "optB88-vdW": [0.66, 0.66, 9.4, 10.4, 11.1], "RPBE": [-0.23, 0.0, 13.0, 13.1, 13.1], "log10_prefactor": 16.2}, {"step": "Ti5Si4(s) + Si* → 5 TiSi(s)", "reaction_energy_eV": {"rev-vdW-DF2": -0.77, "r²SCAN+rVV10": -0.93, "optB88-vdW": -0.72, "RPBE": -0.78}}, {"step": "Cl* + H* → HCl*", "times": "2", "values": "as above"}, {"step": "HCl* → HCl(g)", "times": "2", "values": "as above"}]}, {"dose": "H2", "sum": "2/3 CHCHCHC* + 2 H2(g) + 7/6 C2* → CpH(g)", "steps": [{"step": "H2(g) → H2*", "times": "2", "rev-vdW-DF2": [-0.38, 0.0, 5.8, 5.7, 5.7], "r²SCAN+rVV10": [-0.42, 0.0, 5.8, 5.7, 5.7], "optB88-vdW": [-0.36, 0.0, 5.8, 5.7, 5.7], "RPBE": [-0.17, 0.0, 5.1, 5.0, 5.0]}, {"step": "H2* → 2 H*", "times": "2", "rev-vdW-DF2": [-0.11, 0.64, 7.4, 8.4, 9.1], "r²SCAN+rVV10": [-0.14, 0.65, 7.3, 8.3, 9.0], "optB88-vdW": [-0.07, 0.67, 7.1, 8.1, 8.8], "RPBE": [0.01, 0.71, 6.7, 7.8, 8.6], "bonds_at_the_saddle": "H–H 1.36 Å", "log10_prefactor": 14.0}, {"step": "C2* + H* → CHC*", "times": "7/6", "rev-vdW-DF2": [-0.46, 0.67, 6.3, 7.5, 8.4], "r²SCAN+rVV10": [-0.48, 0.72, 5.8, 7.1, 8.0], "optB88-vdW": [-0.48, 0.71, 5.9, 7.2, 8.1], "RPBE": [-0.57, 0.64, 6.6, 7.7, 8.6], "bonds_at_the_saddle": "C–H 1.52 Å", "log10_prefactor": 13.4}, {"step": "CHC* → CH* + C*", "times": "5/6", "rev-vdW-DF2": [0.58, 1.08, 2.7, 4.5, 5.9], "r²SCAN+rVV10": [0.63, 1.3, 0.2, 2.5, 4.2], "optB88-vdW": [0.47, 0.99, 3.6, 5.3, 6.5], "RPBE": [0.68, 1.21, 1.2, 3.4, 4.9], "bonds_at_the_saddle": "C–C 2.27 Å", "log10_prefactor": 14.0}, {"step": "C* + H* → CH*", "times": "5/6", "rev-vdW-DF2": [-0.73, 0.72, 5.9, 7.2, 8.1], "r²SCAN+rVV10": [-0.9, 0.68, 6.3, 7.5, 8.4], "optB88-vdW": [-0.7, 0.8, 5.0, 6.5, 7.5], "RPBE": [-0.94, 0.58, 7.3, 8.4, 9.1], "bonds_at_the_saddle": "C–H 1.68 Å", "log10_prefactor": 13.5}, {"step": "CHC* + CH* → CHCHC*", "times": "1/3", "rev-vdW-DF2": [-0.64, 0.76, 4.7, 6.1, 7.1], "r²SCAN+rVV10": [-0.58, 0.85, 3.7, 5.3, 6.4], "optB88-vdW": [-0.61, 0.78, 4.5, 6.0, 7.0], "RPBE": [-0.66, 0.73, 5.1, 6.4, 7.4], "bonds_at_the_saddle": "C–C 2.10 Å", "log10_prefactor": 12.8}, {"step": "CHCHC* + CH* → CHCHCHC*", "times": "1/3", "rev-vdW-DF2": [-0.58, 1.09, 0.9, 3.0, 4.5], "r²SCAN+rVV10": [-0.54, 1.25, -0.7, 1.7, 3.3], "optB88-vdW": [-0.54, 1.08, 1.0, 3.1, 4.5], "RPBE": [-0.61, 1.11, 0.7, 2.8, 4.3], "bonds_at_the_saddle": "C–C 2.14 Å", "log10_prefactor": 12.6}, {"step": "CHCHCHC* + CH* → CHCHCHCHC*", "rev-vdW-DF2": [0.0, 1.21, 0.1, 2.4, 3.9], "r²SCAN+rVV10": [0.05, 1.28, -0.7, 1.7, 3.4], "optB88-vdW": [-0.01, 1.22, 0.0, 2.2, 3.8], "RPBE": [-0.06, 1.22, 0.0, 2.3, 3.9], "bonds_at_the_saddle": "C–C 2.21 Å", "log10_prefactor": 13.0}, {"step": "CHCHCHCHC* → cyclo[CCHCHCHCH]*", "rev-vdW-DF2": [-0.34, 1.39, -1.5, 1.1, 2.9], "r²SCAN+rVV10": [-0.31, 1.47, -2.4, 0.3, 2.2], "optB88-vdW": [-0.35, 1.37, -1.4, 1.2, 3.0], "RPBE": [-0.53, 1.29, -0.5, 1.9, 3.6], "bonds_at_the_saddle": "C–C 2.02 Å", "log10_prefactor": 13.2}, {"step": "cyclo[CCHCHCHCH]* + H* → (Cp)*", "rev-vdW-DF2": [0.05, 1.45, -1.5, 1.1, 3.0], "r²SCAN+rVV10": [0.07, 1.58, -2.9, 0.0, 2.0], "optB88-vdW": [-0.05, 1.52, -2.2, 0.6, 2.5], "RPBE": [-0.29, 1.44, -1.4, 1.2, 3.1], "bonds_at_the_saddle": "C–H 1.61 Å", "log10_prefactor": 13.9}, {"step": "(Cp)* + H* → CpH*", "rev-vdW-DF2": [0.67, 1.0, 1.7, 3.7, 5.0], "r²SCAN+rVV10": [0.67, 1.04, 1.2, 3.3, 4.7], "optB88-vdW": [0.71, 1.01, 1.6, 3.6, 5.0], "RPBE": [0.75, 0.92, 2.5, 4.3, 5.6], "bonds_at_the_saddle": "C–H 1.13 Å", "log10_prefactor": 12.4}, {"step": "CpH* → CpH(g)", "rev-vdW-DF2": [0.98, 0.98, 7.9, 9.6, 10.8], "r²SCAN+rVV10": [0.99, 0.99, 7.7, 9.5, 10.6], "optB88-vdW": [0.93, 0.93, 8.4, 10.0, 11.1], "RPBE": [-0.28, 0.0, 13.0, 13.1, 13.1], "log10_prefactor": 18.2}]}]}, "competing_reactions": {"fastest_steps_of_each_reactant_and_ligand": {"TiCpCl3*": [{"step": "TiCpCl3* → TiCpCl2* + Cl*", "values": "as above"}, {"step": "TiCpCl3* + Si* → TiCpCl2* + SiCl*", "note": "Its top is the highest of several saddles.", "rev-vdW-DF2": [-0.27, 0.59, 6.0, 7.1, 7.9], "r²SCAN+rVV10": [-0.18, 0.65, 5.4, 6.6, 7.5], "optB88-vdW": [-0.21, 0.63, 5.6, 6.8, 7.6], "RPBE": [-0.2, 0.55, 6.5, 7.5, 8.2], "bonds_at_the_saddle": "Ti–Cl 2.98 Å, Cl–Si 2.25 Å", "log10_prefactor": 12.3}, {"step": "TiCpCl3* → TiCl3* + (Cp)*", "note": "Its top is the highest of several saddles.", "rev-vdW-DF2": [-0.35, 0.77, 5.2, 6.6, 7.6], "r²SCAN+rVV10": [-0.28, 0.85, 4.4, 6.0, 7.0], "optB88-vdW": [-0.29, 0.79, 5.1, 6.5, 7.5], "RPBE": [-0.33, 0.88, 4.1, 5.7, 6.8], "bonds_at_the_saddle": "Ti–C 2.28 Å", "log10_prefactor": 13.4}, {"step": "TiCpCl3* → TiCpCl3(g)", "rev-vdW-DF2": [2.08, 2.08, -3.1, 0.6, 3.1], "r²SCAN+rVV10": [2.08, 2.08, -3.1, 0.5, 3.1], "optB88-vdW": [2.16, 2.16, -4.0, -0.1, 2.5], "RPBE": [0.28, 0.28, 13.0, 13.1, 13.1], "log10_prefactor": 18.9}], "SiHCl3*": [{"step": "SiHCl3* → SiCl3* + H*", "values": "as above"}, {"step": "SiHCl3* → SiHCl2* + Cl*", "rev-vdW-DF2": [-0.63, 0.2, 10.3, 10.7, 11.0], "r²SCAN+rVV10": [-0.57, 0.29, 9.4, 10.0, 10.4], "optB88-vdW": [-0.73, 0.16, 10.8, 11.1, 11.3], "RPBE": [-0.63, 0.2, 10.3, 10.7, 11.0], "bonds_at_the_saddle": "Si–Cl 2.98 Å", "log10_prefactor": 12.5}, {"step": "SiHCl3* → SiHCl3(g)", "rev-vdW-DF2": [1.45, 1.45, 1.7, 4.3, 6.1], "r²SCAN+rVV10": [1.39, 1.39, 2.4, 4.8, 6.5], "optB88-vdW": [1.4, 1.4, 2.3, 4.8, 6.5], "RPBE": [0.21, 0.21, 13.0, 13.1, 13.1], "log10_prefactor": 17.1}], "H2*": [{"step": "H2* → H2(g)", "rev-vdW-DF2": [0.38, 0.38, 11.3, 11.9, 12.2], "r²SCAN+rVV10": [0.42, 0.42, 10.9, 11.5, 12.0], "optB88-vdW": [0.36, 0.36, 11.6, 12.1, 12.4], "RPBE": [0.17, 0.17, 13.0, 13.1, 13.1], "log10_prefactor": 15.2}, {"step": "H2* → 2 H*", "values": "as above"}, {"step": "H2* + Cl* → HCl* + H*", "rev-vdW-DF2": [1.13, 1.37, -1.1, 1.2, 2.9], "r²SCAN+rVV10": [1.12, 1.4, -1.4, 1.0, 2.7], "optB88-vdW": [1.22, 1.46, -2.0, 0.5, 2.2], "RPBE": [1.14, 1.39, -1.4, 1.0, 2.7], "bonds_at_the_saddle": "H–H 1.10 Å, H–Cl 1.50 Å", "log10_prefactor": 13.3}], "(Cp)*": [{"step": "(Cp)* → cyclo[CCHCHCHCH]* + H*", "rev-vdW-DF2": [-0.05, 1.41, -0.4, 1.9, 3.5], "r²SCAN+rVV10": [-0.07, 1.51, -1.5, 1.0, 2.7], "optB88-vdW": [0.05, 1.56, -2.0, 0.5, 2.4], "RPBE": [0.29, 1.73, -3.8, -0.9, 1.1], "bonds_at_the_saddle": "C–H 1.61 Å", "log10_prefactor": 14.3}]}, "the_precursor_alone": {"about": "One dose and purge of the precursor on the clean face at 400 °C, in rev-vdW-DF2's simulation.", "gases_given_off_less_taken_up_per_nm2": {"TiCpCl3(g)": -3.3, "TiCl4(g)": 2.5, "H2(g)": 2.3, "C2H2(g)": 0.13, "HCl(g)": 0.028}, "left_on_each_nm2": {"CHCHCHC*": 3.2, "CHCHC*": 0.77, "C2*": 0.32, "Si*": 0.13, "Ti(cyclo[CCHCHCHCH])*": 0.11}, "one_of_its_routes": "TiSi(s) + TiCpCl3(g) → 1/4 Ti5Si4(s) + 3/4 TiCl4(g) + CHCHCHC* + 1/3 CHCHC* + 2/3 H2(g)", "steps": [{"step": "TiCpCl3(g) → TiCpCl3*", "values": "as above"}, {"step": "TiCpCl3* → TiCpCl2* + Cl*", "times": "1/4", "values": "as above"}, {"step": "TiCpCl3* → Ti(cyclo[CCHCHCHCH])Cl3* + H*", "times": "3/4", "rev-vdW-DF2": [-0.32, 1.13, 2.3, 4.2, 5.5], "r²SCAN+rVV10": [-0.22, 1.12, 2.5, 4.3, 5.6], "optB88-vdW": [-0.17, 1.18, 1.8, 3.7, 5.1], "RPBE": [0.26, 1.19, 1.7, 3.6, 5.0], "bonds_at_the_saddle": "C–H 1.63 Å", "log10_prefactor": 14.1}, {"step": "Ti(cyclo[CCHCHCHCH])Cl3* → TiCl3* + cyclo[CCHCHCHCH]*", "times": "3/4", "rev-vdW-DF2": [-0.08, 0.18, 10.9, 11.3, 11.5], "r²SCAN+rVV10": [-0.13, 0.18, 11.0, 11.4, 11.6], "optB88-vdW": [-0.07, 0.15, 11.3, 11.6, 11.8], "RPBE": [-0.3, 0.02, 12.7, 12.7, 12.8], "bonds_at_the_saddle": "Ti–C 3.80 Å", "log10_prefactor": 12.9}, {"step": "TiCpCl2* → TiCpCl* + Cl*", "times": "1/4", "values": "as above"}, {"step": "TiCpCl* → Ti(Cp)* + Cl*", "times": "1/4", "values": "as above"}, {"step": "Ti(Cp)* → Ti(cyclo[CCHCHCHCH])* + H*", "times": "1/4", "values": "as above"}, {"step": "Ti(cyclo[CCHCHCHCH])* → Ti* + cyclo[CCHCHCHCH]*", "times": "1/4", "values": "as above"}, {"step": "cyclo[CCHCHCHCH]* → CHCHCHCHC*", "values": "as above"}, {"step": "CHCHCHCHC* → CHCHCHC* + CH*", "values": "as above"}, {"step": "TiCl3* + Cl* → TiCl4*", "times": "3/4", "rev-vdW-DF2": [0.14, 0.43, 7.5, 8.3, 8.9], "r²SCAN+rVV10": [0.16, 0.44, 7.4, 8.2, 8.8], "optB88-vdW": [0.16, 0.42, 7.6, 8.4, 8.9], "RPBE": [0.27, 0.58, 5.9, 7.0, 7.7], "bonds_at_the_saddle": "Ti–Cl 2.88 Å", "log10_prefactor": 12.1}, {"step": "TiCl4* → TiCl4(g)", "times": "3/4", "rev-vdW-DF2": [2.41, 2.41, -7.5, -3.2, -0.2], "r²SCAN+rVV10": [2.46, 2.46, -8.0, -3.6, -0.6], "optB88-vdW": [2.43, 2.43, -7.7, -3.4, -0.4], "RPBE": [0.79, 0.79, 9.8, 11.0, 11.9], "log10_prefactor": 18.0}, {"step": "CH* → C* + H*", "times": "1/3", "rev-vdW-DF2": [0.73, 1.45, -1.3, 1.2, 3.0], "r²SCAN+rVV10": [0.9, 1.58, -2.7, 0.0, 2.0], "optB88-vdW": [0.7, 1.51, -1.9, 0.7, 2.6], "RPBE": [0.94, 1.52, -2.1, 0.6, 2.4], "bonds_at_the_saddle": "C–H 1.68 Å", "log10_prefactor": 14.0}, {"step": "CH* + C* → CHC*", "times": "1/3", "values": "as above"}, {"step": "CHC* + CH* → CHCHC*", "times": "1/3", "values": "as above"}, {"step": "2 H* → H2*", "times": "2/3", "rev-vdW-DF2": [0.11, 0.74, 6.3, 7.6, 8.5], "r²SCAN+rVV10": [0.14, 0.79, 5.8, 7.2, 8.2], "optB88-vdW": [0.07, 0.74, 6.3, 7.6, 8.6], "RPBE": [-0.01, 0.69, 6.8, 8.0, 8.9], "bonds_at_the_saddle": "H–H 1.36 Å", "log10_prefactor": 14.1}, {"step": "H2* → H2(g)", "times": "2/3", "values": "as above"}, {"step": "Ti* → Ti(s)", "times": "1/4", "values": "as above"}, {"step": "5 TiSi(s) → Ti5Si4(s) + Si*", "times": "1/5", "values": "as above"}, {"step": "1/2 Ti(s) + Si* → 1/2 TiSi2(s)", "times": "1/2", "reaction_energy_eV": {"rev-vdW-DF2": -1.04, "r²SCAN+rVV10": -1.15, "optB88-vdW": -0.98, "RPBE": -1.05}}, {"step": "5/6 TiSi2(s) → 1/6 Ti5Si4(s) + Si*", "times": "3/10", "reaction_energy_eV": {"rev-vdW-DF2": 0.4, "r²SCAN+rVV10": 0.43, "optB88-vdW": 0.32, "RPBE": 0.41}}]}, "by_thermodynamics": {"about": "Each reactant's most favourable overall reaction by itself or with the film, whatever its rate, among the calculated solids and this network's gases, by rev-vdW-DF2's free energy at 300 °C.", "TiCpCl3": {"reaction": "19/2 TiSi(s) + TiCpCl3(g) → 19/4 TiSi2(s) + 5 TiC(s) + 3/4 TiCl4(g) + 5/2 H2(g)", "electronic energy, and free energy at 200, 300 and 400 °C with each gas at 1 bar, in eV": {"rev-vdW-DF2": [-2.34, -4.24, -4.49, -4.74], "r²SCAN+rVV10": [-2.04, -3.94, -4.19, -4.45], "optB88-vdW": [-2.19, -4.09, -4.34, -4.6], "RPBE": [-0.49, -2.38, -2.64, -2.89]}, "agreement": "The functionals agree on the sign at 300 °C, where they differ by up to 1.85 eV, or 47% of its mean size."}, "SiHCl3": {"reaction": "5/2 TiSi(s) + SiHCl3(g) → 7/4 TiSi2(s) + 3/4 TiCl4(g) + 1/2 H2(g)", "electronic energy, and free energy at 200, 300 and 400 °C with each gas at 1 bar, in eV": {"rev-vdW-DF2": [-0.43, -0.62, -0.66, -0.69], "r²SCAN+rVV10": [-0.23, -0.43, -0.46, -0.5], "optB88-vdW": [-0.29, -0.48, -0.52, -0.55], "RPBE": [-0.38, -0.57, -0.61, -0.64]}, "agreement": "The functionals agree on the sign at 300 °C, where they differ by up to 0.20 eV, or 36% of its mean size."}, "H2": "none"}, "decomposition_in_the_gas": {"method": "Single points in Gaussian bases in our DFT code, on PBE0-D3(BJ) structures, for the single steps that a search with the learned potential OrbMol-v2 found likeliest. Saddles have transition-state theory's rates, and bonds that break without one a ceiling, from rejoining at every collision. The rates are for 10 Pa of the vapour in 100 Pa of N2, and are forward ones alone, so less is lost where the products rejoin. Surfaces, chains and routes of several steps aren't counted, and can be far faster. Against 5 measured rates of silanes' and aluminium alkyls' eliminations at high pressure, the rates were off by a mean factor of 18.1 in ωB97M-V, 19.8 in PBE0-D3(BJ) and 86.0 in r²SCAN-D4. As free-energy barriers, in ωB97M-V, 8 differences between them of over 0.2 eV (0.68 on average) were 29% off, and 100% had the right sign. So ωB97M-V missed our pass mark (tenfold, with differences under 50% off and 85% right in sign). No transition metal's rate was checked, nor the slowing at low pressure. These rates aren't in the simulation.", "TiCpCl3": {"fastest_at_400_°C": "TiCpCl3 → TiCl3 + Cp", "doubts": ["Some of these results are doubtful; see the notes after them."], "log10 of a ceiling on the calculated channels' forward rate per second at 200, 300 and 400 °C": {"ωB97M-V": [-12.3, -6.8, -3.0], "PBE0-D3(BJ)": [-13.6, -7.9, -3.9], "r²SCAN-D4": [-15.0, -9.1, -4.9], "ωB97M(2)": [-17.0, -10.7, -6.3], "CCSD(T)": [-16.8, -10.5, -6.1]}, "notes_on_the_results": {"doubts": ["ωB97M-V's energy of TiCpCl3 → TiCl3 + Cp is 40 kJ/mol below CCSD(T)'s 346 (both electronic), so the main value is unsure."]}}, "SiHCl3": {"fastest_at_400_°C": "SiHCl3 → SiCl2 + HCl", "log10 of the calculated channels' forward rate per second at 200, 300 and 400 °C": {"ωB97M-V": [-18.0, -12.5, -8.6], "PBE0-D3(BJ)": [-16.2, -11.0, -7.4], "r²SCAN-D4": [-15.6, -10.5, -7.0], "ωB97M(2)": [-18.8, -13.1, -9.2], "CCSD(T)": [-18.4, -12.8, -8.9]}}, "H2": {"fastest_at_400_°C": "H2 → 2 H", "log10 of a ceiling on the calculated channels' forward rate per second at 200, 300 and 400 °C": {"ωB97M-V": [-39.8, -31.6, -25.8], "PBE0-D3(BJ)": [-38.0, -30.1, -24.5], "r²SCAN-D4": [-39.4, -31.3, -25.6], "ωB97M(2)": [-39.8, -31.6, -25.8], "CCSD(T)": [-40.2, -31.9, -26.1]}}}}, "simulated_growth": {"about": "Simulated every 25 °C. Growth is the metal's atoms a nm² in the last cycle, and counts from 0.15. It's unlimited, as in chemical vapour deposition, if it's over 30 or if a dose of the precursor by itself still deposits over a quarter as much after 200 to 1,900 s of it, on the shared steps, which lack any traps or routes that this cycle's add. That deposit may then still be changing, by tenfold or more. What one reactant deposits otherwise is named at about that share, and etching is a net loss of the metal. Such rates assume an endless supply of gas. Self-limited growth needn't be saturated, since the cycle may clear the residues that stop a reactant by itself. A window is where growth is self-limited, the metal's share of the deposit is within 9 at.% of the film's, the precursor doesn't go on depositing with its residues, and no foreign solid is named. One is named only if it's favoured at the end of every dose (in unlimited growth, of the precursor's), among the elements and the incomplete set of compounds, nearly all binary, that were calculated. The face also has to hold over one atom a nm² of each of its foreign elements, even if only in whole ligands, so a solid may be favoured within a window too. Of several, the one that gains most for each of its atoms is named, though another may be more stable. All four functionals put every checked deposition from a halide, a carbonyl or RuO4 too far uphill, by about half of its enthalpy's mean size, so a lack of growth, or etching, may be false even where they agree.", "doubt": "The precursor's carbon has no sink in the model's main runs, so any that stays shuts the face, and limits the growth by assumption. A lack of deposition by the precursor alone, or a window's upper end, is therefore no sign that it's stable. In the other limit, if its carbon can also become graphite with no barrier, which may be too easy, the precursor alone first goes on depositing at 350 °C in rev-vdW-DF2. Only bare C atoms and chains become graphite, so any other fragments can jam the face, and delay that by over 100 K. At 375 to 400 °C in rev-vdW-DF2; 375 to 400 °C in optB88-vdW the cycles don't settle, but swing, and their mean is given. Such swings need the model's uniform layer, and may not be real. Up to 400 °C the film is etched as TiCl4 in only some functionals (350 to 400 °C in optB88-vdW; 300 to 400 °C in RPBE), so that may be their error. In rev-vdW-DF2 at 275 to 300 and 350 to 400 °C a dose converts or removes nearly all of the main solid in the one layer within reach, so with a deeper reach it might go on.", "rev-vdW-DF2": {"outcomes": {"50 to 75 °C": "no growth of TiSi, with solid TiCl3 favoured", "100 to 250 °C": "no growth of TiSi, with solid TiC favoured", "275 to 300 °C": "no growth of TiSi, with solid TiC favoured; a dose converts or removes nearly all of the main solid within reach, so the amounts may depend on that assumed depth", "325 °C": "no growth of TiSi, with solid TiC favoured", "350 to 400 °C": "no growth of TiSi, with solid TiC favoured; a dose converts or removes nearly all of the main solid within reach, so the amounts may depend on that assumed depth", "425 °C": "etching, with solid TiC favoured; a dose converts or removes nearly all of the main solid within reach, so the amounts may depend on that assumed depth", "450 to 650 °C": "etching; a dose converts or removes nearly all of the main solid within reach, so the amounts may depend on that assumed depth"}, "°C": [100, 150, 200, 250, 300, 350, 400], "Ti in a cycle": [0, 0, 0, 0, 0, -0.013, -0.011], "Si in a cycle": [0, 0, 0, 0, 0, -0.013, -0.014], "Ti from the precursor alone, with no sink for its carbon": [0, 0, 0, 0, 0, 0, 0], "Ti from the precursor alone, if its residues can form solids, and its carbon graphite, with no barrier": [0, 0, 0, 0, 0.037, 0.47, 1.5], "where_the_layer_swings_from_cycle_to_cycle_so_that_the_last_ones'_mean_is_given": "375 to 400 °C", "C left in broken ligands by its first dose": [0, 0.08, 1.9, 6.8, 8.7, 14, 16], "at_400_°C_where_the_cycles_give_no_growth": {"left_on_each_nm2": {"C2*": 3.1, "Si*": 0.67, "CHCHCHC*": 0.21, "CHCHC*": 0.11}}}, "r²SCAN+rVV10": {"outcomes": {"50 to 100 °C": "no growth of TiSi, with solid TiCl3 favoured", "125 to 350 °C": "no growth of TiSi, with solid TiC favoured", "375 to 450 °C": "self-limited growth, with solid TiC favoured", "475 °C": "self-limited growth", "500 °C": "no growth of TiSi", "525 to 575 °C": "etching", "600 to 650 °C": "etching; a dose converts or removes nearly all of the main solid within reach, so the amounts may depend on that assumed depth"}, "°C": [100, 150, 200, 250, 300, 350, 400], "Ti in a cycle": [0, 0, 0, 0, 0, 0.045, 0.41], "Si in a cycle": [0, 0, 0, 0, 0, 0.045, 0.41], "Ti from the precursor alone, with no sink for its carbon": [0, 0, 0, 0, 0.0075, 0, 0], "Ti from the precursor alone, if its residues can form solids, and its carbon graphite, with no barrier": [0, 0, 0, 0, 0, 0.081, 0.84], "C left in broken ligands by its first dose": [0.054, 0.37, 3.9, 6.7, 7.2, 9.2, 14], "at_350_°C_where_the_cycles_give_no_growth": {"left_on_each_nm2": {"Si*": 1.4, "C2*": 1.2, "CHCHCHC*": 0.79, "CHCHC*": 0.14}, "most_limiting_step": "TiCpCl3* → Ti(cyclo[CCHCHCHCH])Cl3* + H*, in the dose and purge of TiCpCl3. Its barrier on the bare face is 1.12 eV. Made ten times faster both ways, it raises the growth a few cycles later from 0.045 to 0.16, the most of 37 tried that pile up no residue. Over the last 20 of 200 more cycles the mean growth is 0.16 with that haste, and 0.045 without."}}, "optB88-vdW": {"outcomes": {"50 to 100 °C": "no growth of TiSi, with solid TiCl3 favoured", "125 to 300 °C": "no growth of TiSi, with solid TiC favoured", "325 °C": "no growth of TiSi, with solid TiC favoured; a dose converts or removes nearly all of the main solid within reach, so the amounts may depend on that assumed depth", "350 to 425 °C": "etching, with solid TiC favoured; a dose converts or removes nearly all of the main solid within reach, so the amounts may depend on that assumed depth", "450 to 650 °C": "etching; a dose converts or removes nearly all of the main solid within reach, so the amounts may depend on that assumed depth"}, "°C": [100, 150, 200, 250, 300, 350, 400], "Ti in a cycle": [0, 0, 0, 0, -0.012, -0.24, -2.0], "Si in a cycle": [0, 0, 0, 0, -0.012, -0.24, -2.0], "Ti from the precursor alone, with no sink for its carbon": [0, 0, 0, 0, 0.023, 0, 0.0075], "Ti from the precursor alone, if its residues can form solids, and its carbon graphite, with no barrier": [0, 0, 0, 0, 0.023, 0.29, 1.5], "still_changing_in_the_last_cycle": "50 °C", "where_the_layer_swings_from_cycle_to_cycle_so_that_the_last_ones'_mean_is_given": "275 and 375 to 400 °C", "C left in broken ligands by its first dose": [0, 0.12, 2.3, 6.8, 7.7, 11, 15], "at_325_°C_where_the_cycles_give_no_growth": {"left_on_each_nm2": {"CHCHCHC*": 3.0, "CHCHC*": 0.52, "C2*": 0.5, "Si*": 0.35}}}, "RPBE": {"outcomes": {"50 to 125 °C": "no growth of TiSi, with solid TiCl3 favoured", "150 to 275 °C": "no growth of TiSi", "300 to 350 °C": "etching", "375 to 650 °C": "etching; a dose converts or removes nearly all of the main solid within reach, so the amounts may depend on that assumed depth"}, "°C": [100, 150, 200, 250, 300, 350, 400], "Ti in a cycle": [0, 0, 0, -0.016, -0.31, -2.7, -7.5], "Si in a cycle": [0, 0, 0, -0.016, -0.31, -2.7, -7.5], "Ti from the precursor alone, with no sink for its carbon": [0, 0, 0, 0, 0, 0.014, 0.0083], "Ti from the precursor alone, if its residues can form solids, and its carbon graphite, with no barrier": [0, 0, 0, 0, 0, 0.018, 0.024], "where_the_film_loses_almost_only_Si,_which_can't_last": "50 °C", "C left in broken ligands by its first dose": [0, 0, 0, 0.02, 0.17, 0.34, 0.42], "at_275_°C_where_the_cycles_give_no_growth": {"left_on_each_nm2": {"Cl*": 1.1}}}, "rev-vdW-DF2, if every adsorbate crowds every other": {"50 to 150 °C": "no growth of TiSi, with solid TiCl3 favoured", "175 to 350 °C": "no growth of TiSi, with solid TiC favoured", "375 to 450 °C": "etching, with solid TiC favoured", "475 to 550 °C": "etching; a dose converts or removes nearly all of the main solid within reach, so the amounts may depend on that assumed depth", "575 to 650 °C": "etching; a dose converts or removes nearly all of the main solid within reach, so the amounts may depend on that assumed depth; the precursor by itself deposits more if its residues can form TiC"}, "rev-vdW-DF2, if a metal atom can join or leave the film with one halogen, as at a kink": {"50 to 75 °C": "no growth of TiSi, with solid TiCl3 favoured", "100 to 225 °C": "no growth of TiSi, with solid TiC favoured", "250 to 300 °C": "etching, with solid TiC favoured; a dose converts or removes nearly all of the main solid within reach, so the amounts may depend on that assumed depth", "325 to 425 °C": "etching, with solid C favoured; a dose converts or removes nearly all of the main solid within reach, so the amounts may depend on that assumed depth", "450 to 650 °C": "etching; a dose converts or removes nearly all of the main solid within reach, so the amounts may depend on that assumed depth"}}, "one_simulated_cycle": {"about": "The mean of the last 50 of the 100 cycles, which swing, of rev-vdW-DF2's simulation at 400 °C, on each nm². Only the largest amounts are given.", "doses": [{"dose": "TiCpCl3", "gases_given_off_less_taken_up": {"TiCpCl3(g)": -0.86, "TiCl4(g)": 0.64, "C2H2(g)": 0.089, "H2(g)": 0.055}, "left_after_its_purge": {"C2*": 2.5, "CHCHCHC*": 1.3, "Si*": 0.52, "CHCHC*": 0.48}, "change_in_solids": {"Ti5Si4(s)": 0.043}}, {"dose": "SiHCl3", "gases_given_off_less_taken_up": {"SiHCl3(g)": -1300, "SiCl2(g)": 1200, "HCl(g)": 1100, "H2(g)": 99, "SiCl4(g)": 97, "SiH2Cl2(g)": 1.6, "C2H2(g)": 1.4}, "left_after_its_purge": {"C2*": 2.3, "SiCl3*": 1.9, "Cl*": 1.1, "CHCHCHC*": 0.79, "CHCHC*": 0.29, "SiCl2*": 0.059}, "change_in_solids": {"TiSi(s)": -6.0, "Ti5Si4(s)": 1.1, "TiSi2(s)": -0.022}}, {"dose": "H2", "gases_given_off_less_taken_up": {"HCl(g)": 6.8, "H2(g)": -4.1, "CH4(g)": 0.63, "C2H4(g)": 0.21, "SiHCl3(g)": 0.061, "C2H2(g)": 0.043, "CpH(g)": 0.023}, "left_after_its_purge": {"C2*": 3.1, "Si*": 0.67, "CHCHCHC*": 0.21, "CHCHC*": 0.11}, "change_in_solids": {"TiSi(s)": 6.0, "Ti5Si4(s)": -1.2, "TiSi2(s)": 0.026}}]}, "simulated_window_up_to_400_°C": {"rev-vdW-DF2": "none", "r²SCAN+rVV10": "none", "optB88-vdW": "none", "RPBE": "none", "agreement": "No functional has one.", "rev-vdW-DF2, if every adsorbate crowds every other": "none", "rev-vdW-DF2, if a metal atom can join or leave the film with one halogen, as at a kink": "none", "self-limited growth, without the window's other conditions": {"rev-vdW-DF2": "none", "r²SCAN+rVV10": "375 to 400 °C", "optB88-vdW": "none", "RPBE": "none"}}}